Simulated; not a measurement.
{"formula": "CoP", "space_group": "Pnma", "property": "phonon-limited electrical resistivity", "method": {"name": "An attempt at harmonic phonons and their coupling to each spin's electrons by linear response in PBEsol, without spin–orbit coupling", "program": "dft", "known_error": "It leaves out magnons and disorder of the spins, and in our tests it gave 0.24 to 0.79 times the measured resistivities of seven magnets that are ordered at 300 K, and Fe's current a polarisation of 21%, against 77% measured in a film (arXiv:2412.20531)."}, "notes": ["It's in PBEsol since we don't run r²SCAN's linear response on magnets."], "caution": "The crystal's structure or ground state is in some doubt; see the notes after the results.", "structure": {"cell": {"a": 5.004, "b": 3.259, "c": 5.546}, "sites": [["Co", "4c", -0.0015, 0.25, 0.2014], ["P", "4c", 0.1923, 0.25, 0.581]], "relaxed_in": "r²SCAN", "starting_structure": "a measured one from the Crystallography Open Database"}, "values": {"resistivity_300K_microohm_cm": null}, "ground_state": {"method": "r²SCAN", "program": "dft", "energy_above_hull_meV_per_atom": 0, "magnetic_order": "ferromagnetic"}, "notes_on_the_results": {"notes": ["No value is given. PBEsol loses its moments, so the response would be of another state than the ground state's. Either state may be the real one.", "The remaining notes are on the crystal's structure and ground state.", "Learned potentials relaxed some other structures of this formula and put them higher, and DFT didn't calculate them, so one may still be lower.", "DFT often gives a metal weak moments that the real one lacks, so this one's may not be real."]}, "run_times": {"this_property": ["PBEsol single point, 2 runs (8 atoms, spin-polarised): 7 s (90 k-points) and 20 s (924 k-points) on 4 vCPUs (AMD EPYC).", "PBEsol relaxation (8 atoms, 400 k-points, 6 steps): 14 s on 4 vCPUs (Intel Xeon).", "PBEsol single point (8 atoms, 924 k-points): 10 s on 4 vCPUs (Intel Xeon).", "Together these used 3.4 vCPU-minutes."]}}